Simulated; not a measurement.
{"formula": "Gd2Fe17", "space_group": "R-3m", "property": "Mössbauer parameters", "of": {"nucleus": "155Gd"}, "method": {"name": "r²SCAN", "program": "dft", "known_error": "In our tests its isomer shifts missed 17 measured ones by 0.02 mm/s on average, of a range of 0.7."}, "notes": ["The parameters are for atoms at rest. Velocities are for the γ ray of 86.5 keV. The coupling is eQVzz, for the ground level's tabulated quadrupole moment Q of +1270 mb (Stone, IAEA, INDC(NDS)-0833, 2021).", "The isomer shift is against a source in SmPd₃, from the density at the nucleus by a straight line that is fitted to the measured shifts of 17 sites. Thirteen of those sites are in closely related silicides, and none is in an oxide. In our tests on three metals, Vzz was 0.4 to 1.6 times the measured one.", "Spin–orbit coupling is left out, which can move the gradients at and beside Gd. In our tests it moved some heavy elements' by next to nothing, and Bi's in Bi₂Se₃ by over half.", "The gradients are those of the magnetic state, whose order, uneven filling of the orbitals or slight distortion can give a site a gradient or an asymmetry that the structure's symmetry forbids.", "The remaining notes are on the crystal's structure and ground state.", "r²SCAN puts the magnetic metals Cr, Fe and Co too low in energy beside many of their compounds, so one that has been made can seem unstable, most of all where that element is among its competing phases.", "r²SCAN can give a metal moments that are too large, or that the real one lacks, and can choose the wrong order."], "structure": {"cell": {"a": 8.582, "c": 12.369}, "sites": [["Gd", "6c", 0, 0, 0.3402], ["Fe", "6c", 0, 0, 0.0966], ["Fe", "9d", 0.5, 0, 0.5], ["Fe", "18f", 0.2918, 0, 0], ["Fe", "18h", 0.166, 0.834, 0.1783]], "relaxed_in": "r²SCAN", "starting_structure": "a measured one from the Crystallography Open Database"}, "values": {"sites": {"Gd": {"isomer_shift_mm_per_s": 0.24, "quadrupole_coupling_mm_per_s": 2.71, "Vzz_1e21_V_per_m2": 6.15, "asymmetry": 0, "Vzz_axis": "along c (towards a neighbouring Fe)"}}}, "ground_state": {"method": "r²SCAN", "program": "dft", "energy_above_hull_meV_per_atom": 5, "magnetic_order": "ferrimagnetic"}, "notes_on_the_results": {"notes": ["No hyperfine field is given, since in our tests at Eu and Gd its contact part was 3 to 8 times the whole measured field."]}, "run_times": {"this_property": ["r²SCAN single point with electric field gradients, 2 runs (19 atoms, spin-polarised): 62 s (400 k-points) and 1.7 min (864 k-points) on 16 vCPUs (AMD EPYC)."]}}